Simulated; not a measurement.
{"formula": "YbIrSb", "space_group": "Pnma", "property": "magnetic ordering temperature, exchange couplings and magnons", "method": {"name": "r²SCAN linear response, with a classical Monte Carlo", "program": "The DFT code and UppASD 6.0.2"}, "notes": ["The spins are turned slightly, with all the electrons free to relax, and the energy is mapped on E = −Σ J e·e over pairs of unit vectors, so a positive J favours parallel spins.", "The response is on a k-mesh of 432 points, with 132 empty bands and a smearing of 0.1 eV.", "The Curie–Weiss temperature is much rougher than an ordering temperature, and can have the wrong sign where couplings compete.", "The remaining notes are on the crystal's structure and ground state.", "r²SCAN binds trivalent Yb too weakly, by about 0.6 eV for each Yb atom beyond its usual error, and divalent YbCl₂ by 0.4, in our tests against measurement. It also puts Yb's filled 4f levels too high, which narrows the gap of a compound of divalent Yb or closes it."], "caution": "Some of these results are doubtful; see the notes after them.", "values": {"curie_temperature_K": null}, "structure": {"cell": {"a": 7.158, "b": 4.539, "c": 7.771}, "sites": [["Yb", "4c", 0.0129, 0.25, 0.1956], ["Ir", "4c", 0.2965, 0.25, 0.9106], ["Sb", "4c", 0.1813, 0.25, 0.5866]], "relaxed_in": "r²SCAN", "starting_structure": "a calculated one from the Materials Project"}, "ground_state": {"method": "r²SCAN", "program": "dft", "energy_above_hull_meV_per_atom": 0, "magnetic_order": "ferromagnetic", "kind_of_order_is_decided_in_this_method": false}, "notes_on_the_results": {"notes": ["Because of the f moments of Yb, none of the figures below is given as a value.", "In this calculation it is a metal. Its spins are Yb 0.29 μB, with what they induce around them. Spin–orbit coupling is left out, and the functional describes the f moments of Yb badly, so what follows may be far from the truth.", "The chief couplings in meV, each with the first atom's number of such neighbours: Yb–Yb −0.27 (2 at 3.68 Å), +0.10 (2 at 3.80 Å), +0.04 (4 at 5.64 Å), +0.05 (4 at 5.84 Å), −0.04 (4 at 5.87 Å), +0.09 (2 at 7.16 Å).", "All of one atom's couplings add up to: Yb +0.56 meV. The model fades them out between 7 and 14 Å, and each sum is of the faded ones, though the chief couplings are given whole. Couplings that aren't listed change these sums markedly.", "Cooled in UppASD, the model ends in a spiral with a period of about 7.1 Å, 0.20 meV per spin below this order. That gain is 42.2% of the cooled state's energy. In that state the Yb–Yb pairs at 3.68 Å that are parallel in this order have a mean cosine of −0.97, and the Yb–Yb pairs at 5.84 Å that are parallel in this order have a mean cosine of −0.97.", "In a classical Monte Carlo (UppASD) the cooled state orders at 2.2 K, against 3.8 K in mean field. That state isn't the collinear order that was calculated. Couplings from small turns may not hold so far from the calculated order, so they suggest only that turning some spins would lower it. Moments this small change their size as they turn, which the model leaves out, so the temperatures may be wrong by a factor of two or more. The Curie–Weiss temperature is +2.2 K.", "The remaining notes are on the crystal's structure and ground state.", "The magnetic order is undecided, since the lowest states are too close to rank with confidence. DFT often gives a metal weak moments that the real one lacks, so this one's may not be real.", "Spin–orbit coupling takes the ground state's density of states at the Fermi level from 1.48 to 2.21 per eV per atom. So large a change may come from a sharp peak, and is then unreliable.", "Spin–orbit coupling takes the ground state's largest spin moment from 0.28 to 0.19 μB."]}, "run_times": {"this_property": ["r²SCAN single point (12 atoms, 60 k-points, spin-polarised, light settings): 19 s on 4 vCPUs (AMD EPYC).", "r²SCAN single point with exchange couplings (12 atoms, 432 k-points, spin-polarised): 73 min on 16 vCPUs (AMD EPYC).", "UppASD, classical Heisenberg Monte Carlo temperature scan with the model's ground state (4 spins and 368 couplings per cell, supercells of some thousands of spins): 2.3 min on 16 vCPUs (AMD EPYC).", "Together these used 20 vCPU-hours."]}}